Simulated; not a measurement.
{"formula": "SrAl2", "space_group": "Fd-3m", "property": "Raman spectrum", "method": {"name": "harmonic modes at Γ, from force constants by perturbation theory in r²SCAN", "program": "The DFT code, with our own scripts for the modes and their symmetries", "known_error": "In our tests on 8 metals, half of 23 measured Raman lines were met within 2.1%, but three were 13 to 15% off."}, "notes": ["The lines' areas aren't calculated.", "The k-points can move a metal's low modes far: in our tests a denser mesh raised one by half in one metal, and made a large imaginary one real in another.", "The remaining notes are on the crystal's structure and ground state.", "A real form can lie above another if it is made at high pressure or temperature. DFT can also misrank two forms, as r²SCAN puts rutile above anatase, and hcp Co above bcc."], "caution": "Some of these results are doubtful; see the notes after them.", "values": {"lines_allowed_by_symmetry": 1, "strongest_line_cm-1": 133, "strongest_line_percent_of_area": null, "strongest_line_efficiency_1e-9_per_cm_per_sr": null, "total_efficiency_1e-9_per_cm_per_sr": null, "lines": [{"frequency_cm-1": 133, "symmetry": "T2g", "kinetic_energy_and_motion": "Sr 100%"}], "optical_modes_by_where_symmetry_allows_them": {"Raman": "T2g", "infrared": "2T1u", "neither Raman nor infrared": "A2u + Eu + T2u"}}, "structure": {"origin_choice": 2, "cell": {"a": 8.262}, "sites": [["Sr", "8a", 0.125, 0.125, 0.125], ["Al", "16d", 0.5, 0.5, 0.5]], "relaxed_in": "r²SCAN", "starting_structure": "a calculated one from the Materials Project"}, "ground_state": {"method": "r²SCAN", "program": "dft", "energy_above_hull_meV_per_atom": 16, "magnetic_order": "none"}, "notes_on_the_results": {"notes": ["In r²SCAN the crystal has no gap, so any laser would be in resonance.", "A separate calculation of its harmonic spectrum, by frozen waves, found no imaginary mode at its own wavevectors.", "The remaining notes are on the crystal's structure and ground state.", "The crystal lies 16 meV per atom above another structure of this formula, one from the Materials Project in space group Imma."]}, "run_times": {"this_property": ["r²SCAN DFPT Γ-point phonons with their ground state (6 atoms, 9×9×9 k-mesh): 54 s on 16 vCPUs (AMD EPYC)."]}}